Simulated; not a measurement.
{"formula": "NiTiTe2", "space_group": "Pmna", "property": "core-level binding energy in X-ray photoemission", "of": {"line": "Ni 2p3/2"}, "method": {"name": "HSE06 without the valence electrons' spin–orbit coupling, with a core electron lifted to the Fermi level on one atom in a supercell of 32 atoms, and the valence electrons relaxed (ΔSCF)", "program": "dft", "known_error": "In our tests without moments, this calculation in HSE06 put 15 measured lines of elements past Ti too low by 0.4 to 2.8 eV, so only differences between one element's crystals should be set against measurements."}, "notes": ["The energies are the calculation's own, with no measured line to set their scale. In the supercell, the DFT code's search for a lower state of the electrons was off. Satellites, vibrations and surfaces are left out."], "structure": {"cell": {"a": 7.829, "b": 7.278, "c": 6.374}, "sites": [["Ni", "4h", 0, 0.119, 0.1386], ["Ti", "4e", 0.2849, 0, 0], ["Te", "4g", 0.25, 0.3134, 0.25], ["Te", "4h", 0, 0.2134, 0.7477]], "relaxed_in": "r²SCAN+rVV10", "starting_structure": "a calculated one from the Open Quantum Materials Database"}, "values": {"binding_energy_from_the_fermi_level_eV": 850.38, "counted_from": "the Fermi level"}, "ground_state": {"method": "r²SCAN+rVV10", "program": "dft", "energy_above_hull_meV_per_atom": 0, "magnetic_order": "none"}, "notes_on_the_results": {"notes": ["The same calculation in plain r²SCAN gives 855.84 eV. Part of that difference is the core's own, and alike in all of the element's crystals.", "The energies include +0.06 eV, by which a finer search of the k-points moves their zero in the ground state's own functional."]}, "run_times": {"this_property": ["HSE06 single point (16 atoms, 90 k-points): 81 s on 16 vCPUs (Intel Xeon).", "HSE06 ΔSCF core-level binding energy from a ground state and a spin-polarised core-hole run (32 atoms, 45 k-points): 5.9 h on 32 vCPUs (Intel Xeon).", "r²SCAN+rVV10 single point (16 atoms, 90 k-points): 43 s on 4 vCPUs (Intel Xeon).", "r²SCAN single point (16 atoms, 90 k-points): 41 s on 4 vCPUs (Intel Xeon).", "r²SCAN ΔSCF core-level binding energy from a ground state and a spin-polarised core-hole run (32 atoms, 45 k-points): 4.7 min on 16 vCPUs (AMD EPYC).", "Together these used 192 vCPU-hours."]}}